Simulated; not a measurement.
{"formula": "Rb3Tm2BiTe6", "space_group": "C2/m", "property": "effective masses", "method": {"name": "r²SCAN+rVV10 without spin–orbit coupling or phonons, as the bare bands' conductivity masses, averaged over each edge's carriers at 300 K", "program": "Our DFT code and BoltzTraP2 26.3.1", "known_error": "Without spin–orbit coupling, masses in compounds of Tl, Pb, Bi, Po or At can be far off, and in our tests on two lead chalcogenides were about four times the measured ones or more."}, "notes": ["A carrier's mass is the harmonic mean over directions.", "The distance to the next band is the least at one k-point, among the states within 0.1 eV of the edge.", "Spin–orbit coupling on its heavy atoms can change the masses markedly.", "Real 4f levels, which are left out, can lie within the gap, and then take the place of a band edge.", "Coordinates of k are in the reciprocal axes of the conventional cell.", "The remaining notes are on the crystal's structure and ground state.", "Tm is calculated as trivalent, with its 4f electrons held in the core, so their moment and levels are left out. Its PAW file is pslibrary's, regenerated with an added f projector that was set by agreement with VASP.", "Tm's empty 4f level may really lie below the conduction band, and narrow the gap.", "Without spin–orbit coupling, the gap in r²SCAN+rVV10 of a compound of Pb, Bi or Po can be far wider than the real one, as it is in PbTe and Bi₂Te₃."], "structure": {"cell": {"a": 7.77, "b": 13.456, "c": 8.806, "beta": 107.1}, "sites": [["Rb", "2a", 0, 0, 0], ["Rb", "4g", 0, 0.3364, 0], ["Tm", "4h", 0, 0.1671, 0.5], ["Bi", "2d", 0, 0.5, 0.5], ["Te", "4i", 0.2251, 0, 0.6996], ["Te", "8j", 0.2376, 0.3294, 0.7008]], "relaxed_in": "r²SCAN+rVV10", "starting_structure": "a calculated one from the Alexandria database"}, "values": {"electron_mass_mₑ": 0.91, "electron_masses_by_direction_mₑ": {"at 8° from the normal to the ab plane": 0.64, "along b": 1.1, "at 8° from a": 1.1}, "electron_density_of_states_mass_mₑ": 1.5, "effective_density_of_conduction_states_at_300_K_per_cm3": 4.6e+19, "conduction_bottom_at": "zone-boundary point k = (0, 1, 0)", "distance_to_the_next_conduction_band_eV": 0.12, "hole_mass_mₑ": 1.6, "hole_masses_by_direction_mₑ": {"along b": 1.2, "at 3° from a": 1.2, "at 3° from the normal to the ab plane": 6.1}, "hole_density_of_states_mass_mₑ": 4.0, "effective_density_of_valence_states_at_300_K_per_cm3": 2e+20, "valence_top_at": "near k = (0.09, 0.19, 0)", "distance_to_the_next_valence_band_eV": 0.0}, "ground_state": {"method": "r²SCAN+rVV10", "program": "our DFT code", "energy_above_hull_meV_per_atom": 1, "magnetic_order_without_4f_moments": "none"}, "run_times": {"this_property": ["Our DFT code, r²SCAN+rVV10 single point with band energies, 5 runs (12 atoms, 3×3×3 k-mesh): from 14 s (bands at 42 k-points) to 54 s (bands at 320 k-points) on 16 vCPUs (Intel Xeon), summing to 3.0 min.", "Our DFT code, r²SCAN+rVV10 single point with band energies (12 atoms, 3×3×3 k-mesh, bands at 1 k-point): 23 s on 4 vCPUs (Intel Xeon).", "BoltzTraP2, band interpolation and Boltzmann transport (12 atoms, 8 bands, 547 irreducible k-points): 4 s on 4 vCPUs (AMD EPYC).", "Together these used 50 vCPU-minutes."]}}